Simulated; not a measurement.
{"material": "amorphous Ta₀.₆Y₀.₄O₂.₁ on GaN", "family": "amorphous insulators on GaN and silicon carbide", "design": {"channel": "GaN", "host": "Ta", "guest": "Y", "share": 0.4, "nitrogen": 0}, "what": "one cell of amorphous Ta₀.₆Y₀.₄O₂.₁", "formula": "Ta19Y13O67", "method": "Quenched from the melt with the learned potential PET-MAD, which also gave the vibrations, and relaxed with its cell in r²SCAN (our DFT code). The gap with vibrations is from one snapshot, so its difference from the gap at rest is noisy. A gap is at Γ. It passes over one filled level for every 20 anions, and up to as many empty ones that are spread over fewer than ten atoms. The optical permittivity is from r²SCAN in VASP.", "check_against_measurements": {"summary": "Barriers for holes were compared with 18 photoemission values from three groups, mostly of simple oxides on GaN. A change of insulator within one group's values was 0.63 eV off, against 1.03 eV for predicting no change, but among the metal oxides alone it was hardly better than predicting no change. Barriers for electrons failed the same check (1.6 eV off, no better than no change), and oxynitrides, the interface's own dipole and the other properties are unchecked.", "properties": {"barrier for holes": {"bar": "missed, with an error in a change of 0.63 eV, where 0.5 was allowed and predicting no change gives 1.03", "least_change_taken_as_resolved": "0.65 eV"}}, "failed": {"barrier for electrons": "an error in a change of 1.63 eV, against a bar of 0.50 and 1.60 for predicting no change"}}, "known_limit": "Against 12 measured cases on GaN and SiC, ten of this method's conduction edges were within about 0.8 eV, as often high as low. MgO's was about 3 eV too low, and that of an oxide of Al and Ti 1.5 eV too high. So a change in the barrier for electrons between insulators was no better than predicting none.", "caveats": ["By our own rule, a cell is partly crystallised if its cations' strongest Bragg peak is over half a perfect crystal's. Glassy ones have 0.15 to 0.4 of it, and some lie between.", "The hybrid's gaps of these glasses can miss those of real films by about 2 eV either way. Silica's is 9.9 eV against a measured 8.9 (Afanas'ev and Stesmans, 2000), and MgO's barriers on GaN are 2.3 eV for holes and 0.1 for electrons, against a measured 1.2 and 2.8 (Supardan and colleagues, 2019)."], "quench_ps": 13.8, "partly_crystallised": false, "density_g_cm3": 6.6, "optical_permittivity_zz": 3.795, "gap_ev": {"r2scan": 4.377, "hse06": 5.481, "dielectric_dependent_pbe0": 6.381, "dielectric_dependent_pbe0_with_vibrations": 5.409}, "cations": {"Ta": {"anions_around": 5.789, "median_bond_angstrom": 1.966}, "Y": {"anions_around": 6.769, "median_bond_angstrom": 2.314}}, "largest_force_left_ev_angstrom": 0.042, "structure_from_learned_potential": {"lattice_angstrom": [[11.367, 0.0, 0.0], [0.0, 11.367, 0.0], [0.0, 0.0, 11.367]], "sites_fractional": [["O", 0.0522, 0.196, 0.703], ["Y", 0.4568, 0.8385, 0.8586], ["O", 0.2184, 0.7037, 0.124], ["O", 0.6657, 0.1463, 0.0781], ["Ta", 0.2859, 0.5856, 0.7349], ["Y", 0.732, 0.7206, 0.729], ["O", 0.1785, 0.291, 0.8659], ["Y", 0.286, 0.9592, 0.3861], ["O", 0.5053, 0.1932, 0.6561], ["O", 0.6618, 0.8324, 0.8896], ["Ta", 0.041, 0.7456, 0.4293], ["O", 0.8116, 0.3282, 0.0889], ["O", 0.0179, 0.8859, 0.1169], ["O", 0.5091, 0.9483, 0.7125], ["O", 0.1366, 0.5565, 0.7776], ["Ta", 0.3317, 0.047, 0.1073], ["Ta", 0.5533, 0.5692, 0.8906], ["Ta", 0.76, 0.8615, 0.0143], ["O", 0.4312, 0.2249, 0.919], ["Ta", 0.0632, 0.7439, 0.0556], ["O", 0.6846, 0.4687, 0.3865], ["O", 0.5587, 0.4244, 0.9727], ["O", 0.6621, 0.2432, 0.8844], ["Ta", 0.0327, 0.1622, 0.5308], ["O", 0.658, 0.8743, 0.1411], ["O", 0.9313, 0.038, 0.5834], ["O", 0.4662, 0.5975, 0.2593], ["O", 0.4509, 0.1569, 0.1322], ["O", 0.0419, 0.451, 0.5791], ["O", 0.2962, 0.9871, 0.8074], ["O", 0.3672, 0.7737, 0.3611], ["O", 0.0057, 0.4104, 0.9658], ["Ta", 0.1782, 0.415, 0.4839], ["O", 0.5444, 0.6724, 0.7557], ["O", 0.2725, 0.9411, 0.5837], ["O", 0.0094, 0.5941, 0.1217], ["O", 0.8293, 0.0711, 0.2092], ["O", 0.131, 0.8496, 0.3358], ["O", 0.1837, 0.2571, 0.5028], ["Y", 0.6191, 0.0475, 0.2347], ["Y", 0.8984, 0.4535, 0.4441], ["Ta", 0.5507, 0.2624, 0.0235], ["Ta", 0.3525, 0.6298, 0.4349], ["O", 0.3025, 0.6734, 0.586], ["O", 0.0818, 0.7649, 0.899], ["O", 0.0103, 0.1908, 0.1429], ["Y", 0.8476, 0.5195, 0.0316], ["O", 0.9366, 0.6282, 0.3834], ["Ta", 0.8137, 0.909, 0.5354], ["Y", 0.0312, 0.3868, 0.7689], ["O", 0.3044, 0.7371, 0.8042], ["O", 0.7267, 0.7737, 0.5442], ["O", 0.5773, 0.421, 0.7143], ["O", 0.728, 0.1325, 0.6662], ["O", 0.1047, 0.0635, 0.4229], ["O", 0.3895, 0.5035, 0.8378], ["O", 0.8292, 0.8878, 0.7079], ["Y", 0.8889, 0.0635, 0.7798], ["Ta", 0.3893, 0.0381, 0.6528], ["O", 0.1965, 0.3673, 0.1188], ["O", 0.6966, 0.0077, 0.4634], ["O", 0.5472, 0.3548, 0.1784], ["Ta", 0.5942, 0.4934, 0.2451], ["O", 0.5942, 0.1914, 0.365], ["O", 0.501, 0.5727, 0.5056], ["O", 0.4533, 0.0534, 0.4916], ["O", 0.0686, 0.9956, 0.803], ["Ta", 0.627, 0.4787, 0.554], ["O", 0.7628, 0.5466, 0.6012], ["O", 0.9538, 0.1864, 0.9291], ["O", 0.4254, 0.9562, 0.2335], ["O", 0.6678, 0.3118, 0.5471], ["O", 0.8405, 0.3456, 0.7445], ["O", 0.2064, 0.1188, 0.9959], ["Y", 0.1625, 0.5271, 0.2193], ["O", 0.2894, 0.4411, 0.6275], ["Ta", 0.1807, 0.1157, 0.8234], ["O", 0.0715, 0.4211, 0.352], ["Y", 0.3932, 0.3213, 0.7579], ["O", 0.3704, 0.9087, 0.0216], ["O", 0.1754, 0.6313, 0.4041], ["O", 0.8234, 0.0078, 0.9675], ["O", 0.8651, 0.7341, 0.0144], ["O", 0.7014, 0.5621, 0.1514], ["Y", 0.408, 0.7666, 0.1603], ["Ta", 0.8469, 0.1699, 0.0702], ["Y", 0.1541, 0.8387, 0.7325], ["Ta", 0.6946, 0.2825, 0.7308], ["O", 0.7219, 0.5768, 0.8801], ["Ta", 0.0964, 0.2832, 0.0257], ["O", 0.2844, 0.172, 0.6989], ["O", 0.924, 0.2557, 0.4604], ["O", 0.2155, 0.047, 0.2201], ["O", 0.3099, 0.4691, 0.3803], ["O", 0.9143, 0.8747, 0.4064], ["Ta", 0.6042, 0.1416, 0.515], ["O", 0.4945, 0.6808, 0.9962], ["Y", 0.0145, 0.0096, 0.2597], ["O", 0.0449, 0.7682, 0.5898]]}, "structure_after_r2scan": {"lattice_angstrom": [[10.615, -0.14, -0.061], [-0.14, 11.722, 0.127], [-0.061, 0.127, 11.46]], "sites_fractional": [["O", 0.0348, 0.197, 0.6922], ["Y", 0.4575, 0.8421, 0.8629], ["O", 0.2244, 0.7177, 0.1321], ["O", 0.6525, 0.1344, 0.0871], ["Ta", 0.2794, 0.5931, 0.7336], ["Y", 0.7287, 0.7128, 0.7312], ["O", 0.183, 0.2997, 0.8538], ["Y", 0.2945, 0.9662, 0.3905], ["O", 0.501, 0.1949, 0.6661], ["O", 0.6758, 0.8297, 0.903], ["Ta", 0.0354, 0.7385, 0.4244], ["O", 0.7615, 0.3156, 0.0456], ["O", 0.9722, 0.8586, 0.1281], ["O", 0.5156, 0.9565, 0.7203], ["O", 0.1159, 0.5629, 0.7627], ["Ta", 0.3383, 0.0524, 0.1041], ["Ta", 0.5366, 0.5744, 0.906], ["Ta", 0.7791, 0.8489, 0.0329], ["O", 0.5344, 0.2691, 0.8873], ["Ta", 0.0587, 0.7355, 0.0608], ["O", 0.6777, 0.4697, 0.4], ["O", 0.5505, 0.4504, 0.0165], ["O", 0.7431, 0.1661, 0.8748], ["Ta", 0.0288, 0.1591, 0.5233], ["O", 0.6579, 0.8588, 0.1515], ["O", 0.9291, 0.0287, 0.5713], ["O", 0.4664, 0.6085, 0.257], ["O", 0.4249, 0.1936, 0.0958], ["O", 0.0354, 0.4454, 0.564], ["O", 0.2891, 0.9874, 0.8122], ["O", 0.3938, 0.7889, 0.3682], ["O", 0.9972, 0.4071, 0.9491], ["Ta", 0.1869, 0.4128, 0.4803], ["O", 0.5288, 0.6757, 0.7673], ["O", 0.2663, 0.9412, 0.5867], ["O", 0.0255, 0.5784, 0.1088], ["O", 0.8418, 0.0638, 0.1885], ["O", 0.1354, 0.8493, 0.3405], ["O", 0.1918, 0.2594, 0.501], ["Y", 0.6494, 0.0366, 0.2564], ["Y", 0.8953, 0.4453, 0.4219], ["Ta", 0.575, 0.2845, 0.053], ["Ta", 0.3639, 0.6443, 0.4375], ["O", 0.3006, 0.6784, 0.5846], ["O", 0.0791, 0.7725, 0.9085], ["O", 0.9847, 0.2288, 0.1203], ["Y", 0.8422, 0.5106, 0.0221], ["O", 0.9274, 0.6238, 0.3748], ["Ta", 0.8055, 0.8969, 0.5313], ["Y", 0.0142, 0.3852, 0.7523], ["O", 0.294, 0.7392, 0.8013], ["O", 0.703, 0.7706, 0.5455], ["O", 0.5642, 0.4195, 0.7229], ["O", 0.7273, 0.1362, 0.6543], ["O", 0.1105, 0.069, 0.4146], ["O", 0.3721, 0.5042, 0.8484], ["O", 0.8269, 0.8771, 0.7016], ["Y", 0.8631, 0.0497, 0.7732], ["Ta", 0.3827, 0.0405, 0.6649], ["O", 0.212, 0.3807, 0.1046], ["O", 0.6895, 0.004, 0.4651], ["O", 0.5502, 0.3505, 0.2097], ["Ta", 0.5941, 0.4954, 0.2568], ["O", 0.6217, 0.1883, 0.3624], ["O", 0.508, 0.5793, 0.519], ["O", 0.4451, 0.0703, 0.4984], ["O", 0.0532, 0.9903, 0.7931], ["Ta", 0.628, 0.4749, 0.5744], ["O", 0.7697, 0.5518, 0.6165], ["O", 0.9866, 0.1696, 0.9135], ["O", 0.4426, 0.987, 0.2361], ["O", 0.6622, 0.3138, 0.5567], ["O", 0.8111, 0.3552, 0.755], ["O", 0.213, 0.1271, 0.9903], ["Y", 0.1937, 0.5303, 0.2133], ["O", 0.286, 0.4482, 0.6312], ["Ta", 0.1549, 0.1172, 0.8279], ["O", 0.0821, 0.4251, 0.341], ["Y", 0.3757, 0.3267, 0.7615], ["O", 0.386, 0.92, 0.0267], ["O", 0.182, 0.6372, 0.3932], ["O", 0.8418, 0.994, 0.9741], ["O", 0.8595, 0.7079, 0.0151], ["O", 0.7326, 0.5407, 0.1782], ["Y", 0.438, 0.7857, 0.1694], ["Ta", 0.8385, 0.1546, 0.0402], ["Y", 0.1396, 0.8411, 0.7293], ["Ta", 0.6703, 0.261, 0.7556], ["O", 0.7139, 0.575, 0.8812], ["Ta", 0.1038, 0.2966, 0.0138], ["O", 0.2733, 0.1682, 0.7079], ["O", 0.9166, 0.2491, 0.4485], ["O", 0.2075, 0.0344, 0.2075], ["O", 0.3273, 0.4783, 0.3889], ["O", 0.9012, 0.8634, 0.3953], ["Ta", 0.6089, 0.1505, 0.5161], ["O", 0.4886, 0.6895, 0.0044], ["Y", 0.0128, 0.9875, 0.264], ["O", 0.0284, 0.7613, 0.5827]]}, "run_times": ["r²SCAN and HSE06 on the channel's crystal in our DFT code (4 atoms): 11 s on 16 vCPUs (Intel Xeon).", "melt, quench and vibrations of the glass with PET-MAD, 6 runs (99 atoms): 1,060 to 2,200 s each on 4 vCPUs (AMD EPYC, Intel Xeon).", "r²SCAN relaxation of the glass in our DFT code, 6 runs (99 atoms): 220 to 513 s each on 16 vCPUs (AMD EPYC, Intel Xeon).", "levels of the glass in our DFT code, once with HSE06 and twice with dielectric-dependent PBE0, 6 runs (99 atoms): 176 to 459 s each on 16 vCPUs (AMD EPYC, Intel Xeon).", "melt and quench of the insulator on the channel with PET-MAD, 10 runs (276 atoms): 1,304 to 1,687 s each on 16 vCPUs (AMD EPYC).", "r²SCAN relaxation of the stack in our DFT code, 10 runs (366 atoms): 372 to 1,172 s each on 16 vCPUs (AMD EPYC, Intel Xeon)."]}